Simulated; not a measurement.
{"film": "amorphous In–Ga–Zn oxide (In:Ga:Zn = 1:1:4)", "defect": "none", "method": "Plane-wave PAW DFT in VASP 6.6.1, with the potentials In_d, Ga_d_GW, Zn, O and H, at 450 eV, in a periodic amorphous cell of about 72 metal atoms, made self-consistent at the one k-point (¼, ¼, ¼). Each run begins with a rough one in PBEsol, which in a charged cell gives a BRMIX warning, as it starts from neutral atoms. Every run is a single point at a structure that r²SCAN relaxed in our DFT code, in a cell that a learned potential had quenched. r²SCAN and LAK are meta-GGAs, and HSE06 is a screened hybrid. A shift is a core electron's binding energy, as XPS sees it, less its element's mean in the perfect cell. An initial-state shift has no hole, and is that of the depth of r²SCAN's 1s level, for the metals too. A shift with the hole comes from the cost in total energy of taking an electron from one atom's O 1s, In 3d, Ga 2p or Zn 2p shell and out of the cell, while the valence electrons relax, without spin, and the atoms and the other core electrons are held. That cost less the 1s level's depth is set against its mean over eight O, or two atoms of that metal, drawn at random from the perfect cell, and the difference is added to the initial-state shift. So a cell's drawn atoms of one element have the same mean shift in every method, and the methods' agreement on the metals is partly by construction. The crystals were relaxed in r²SCAN in VASP, and then run likewise. In, Ga and Zn count as bonded to O within 2.65, 2.35 and 2.5 Å, and to H within 2.45, 2.2 and 2.25, and H to O within 1.3.", "film's_making": "The film is modelled by 6 cubic, periodic and stoichiometric cells of 156 atoms, with no surface and no hydrogen of their own. A learned potential cooled each from a melt, at 10 K/ps from 1,900 to 700 K, at no pressure. 2 more of this film's cells were dropped for beginning to crystallise. r²SCAN relaxed the cells to zero pressure, though a cube keeps a shear stress of about 1 GPa, and aged them: it put a vacancy (neutral, and +2) or a proton at each O, or a hydride beside each metal atom, relaxed, undid that and relaxed again, and kept any form that was over 0.04 eV lower with no O–O or metal–metal bond. A wider search can still find lower ones. A sputtered or ALD film isn't made so, and its structure may differ.", "known_errors": "An initial-state shift can have the wrong sign beside a defect: in our first 450 or so defects, r²SCAN's hole added 0.4 to 1.0 eV at a hydroxyl, and took 0.3 to 1.0 eV from a metal with trapped electrons, 0.2 ± 0.1 from a hydride's metal and 0.1 ± 0.2 from an O beside a vacancy. Beside a charged defect that was alone, with no free carriers, the shifts would be roughly 0.2 eV higher for each positive charge and lower for each negative one, which can be 100% of them, and that isn't added. The few drawn atoms leave the zero of the shifts with a hole unsure by about 0.04 eV, or 8% of a shift of 0.5 eV. In five defects' cells, a cutoff of 600 eV or four k-points moved r²SCAN's shifts by at most 0.01 eV, or 2% of their mean size. Between gases, such shifts were within about 5% of those of PySCF with all electrons, though each metal had only two or three gases. No larger cell was tried, and no second code has repeated a film.", "lab_check": "Against hydroxyls' measured O 1s shifts in eight crystalline hydroxides and oxyhydroxides, r²SCAN's were 14% (0.16 eV) off on average, mostly too small, which passes our bar of 25%. LAK's and HSE06's were 12% off. In amorphous InGaZnO₄, ZnGa₂O₄ and ZnAl₂O₄, seven separations of O 1s from a metal's line, less the same in that metal's own oxide, were 92% (0.23 eV) off in r²SCAN, which misses that bar, though the sources themselves scatter by 0.1 to 0.3 eV. The shifts of metal–metal bonds in GaSe and InSe had the right sign and were 33% too small, but are too few for a test. No shift at a vacancy or a hydride was checked.", "series": "XPS shifts: perfect cells of amorphous In–Ga–Zn oxide (In:Ga:Zn = 1:1:4)", "cell": {"name": "cell 5", "atoms": "In12 Ga12 Zn48 O84", "side_Å": 12.55, "film's_density_g/cm³": 5.7}, "atoms": [{"line": "In 3d of atom 5", "neighbours": "O at 2.08, 2.09, 2.12, 2.14 and 2.22 Å; nearest metal Zn at 2.96 Å", "initial-state_shift_in_r²SCAN_eV": -0.02, "shift_with_the_hole_eV": {"r²SCAN": -0.05, "LAK": -0.05, "HSE06": -0.04}}, {"line": "In 3d of atom 6", "neighbours": "O at 2.07, 2.11, 2.12, 2.16 and 2.19 Å; nearest metal Zn at 3.05 Å", "initial-state_shift_in_r²SCAN_eV": -0.17, "shift_with_the_hole_eV": {"r²SCAN": -0.14, "LAK": -0.15, "HSE06": -0.15}}, {"line": "Ga 2p of atom 13", "neighbours": "O at 1.80, 1.81, 1.83 and 1.84 Å; nearest metal Zn at 2.99 Å", "initial-state_shift_in_r²SCAN_eV": -0.32, "shift_with_the_hole_eV": {"r²SCAN": -0.31, "LAK": -0.33, "HSE06": -0.32}}, {"line": "Ga 2p of atom 17", "neighbours": "O at 1.83, 1.84, 1.84 and 1.87 Å; nearest metal Zn at 3.07 Å", "initial-state_shift_in_r²SCAN_eV": 0.17, "shift_with_the_hole_eV": {"r²SCAN": 0.15, "LAK": 0.18, "HSE06": 0.16}}, {"line": "Zn 2p of atom 57", "neighbours": "O at 1.89, 1.95, 2.09 and 2.14 Å; nearest metal Zn at 2.73 Å", "initial-state_shift_in_r²SCAN_eV": 0.34, "shift_with_the_hole_eV": {"r²SCAN": 0.29, "LAK": 0.32, "HSE06": 0.29}}, {"line": "Zn 2p of atom 70", "neighbours": "O at 1.92, 1.94, 2.01 and 2.05 Å; nearest metal Zn at 2.90 Å", "initial-state_shift_in_r²SCAN_eV": -0.13, "shift_with_the_hole_eV": {"r²SCAN": -0.08, "LAK": -0.11, "HSE06": -0.07}}, {"line": "O 1s of atom 72", "neighbours_(and_how_many_O_each_metal_has)": "Ga at 1.83 Å (4 O), Zn at 1.93 Å (4 O), Zn at 1.94 Å (4 O)", "initial-state_shift_in_r²SCAN_eV": -0.24, "shift_with_the_hole_eV": {"r²SCAN": -0.16, "LAK": -0.16, "HSE06": -0.18}}, {"line": "O 1s of atom 82", "neighbours_(and_how_many_O_each_metal_has)": "Zn at 1.96 Å (4 O), Zn at 2.00 Å (4 O), In at 2.13 Å (5 O), In at 2.19 Å (5 O)", "initial-state_shift_in_r²SCAN_eV": -0.14, "shift_with_the_hole_eV": {"r²SCAN": -0.28, "LAK": -0.29, "HSE06": -0.27}}, {"line": "O 1s of atom 101", "neighbours_(and_how_many_O_each_metal_has)": "Ga at 1.85 Å (4 O), Zn at 1.93 Å (5 O), Zn at 1.93 Å (4 O)", "initial-state_shift_in_r²SCAN_eV": 0.08, "shift_with_the_hole_eV": {"r²SCAN": 0.14, "LAK": 0.15, "HSE06": 0.14}}, {"line": "O 1s of atom 118", "neighbours_(and_how_many_O_each_metal_has)": "Ga at 1.81 Å (4 O), Zn at 1.95 Å (4 O), Zn at 1.95 Å (4 O)", "initial-state_shift_in_r²SCAN_eV": -0.44, "shift_with_the_hole_eV": {"r²SCAN": -0.35, "LAK": -0.35, "HSE06": -0.37}}, {"line": "O 1s of atom 127", "neighbours_(and_how_many_O_each_metal_has)": "Ga at 1.86 Å (4 O), Zn at 2.07 Å (5 O), Zn at 2.09 Å (4 O), In at 2.25 Å (5 O)", "initial-state_shift_in_r²SCAN_eV": 0.05, "shift_with_the_hole_eV": {"r²SCAN": -0.09, "LAK": -0.11, "HSE06": -0.06}}, {"line": "O 1s of atom 132", "neighbours_(and_how_many_O_each_metal_has)": "Ga at 1.85 Å (4 O), Zn at 1.91 Å (4 O), In at 2.11 Å (5 O)", "initial-state_shift_in_r²SCAN_eV": -0.46, "shift_with_the_hole_eV": {"r²SCAN": -0.41, "LAK": -0.41, "HSE06": -0.41}}, {"line": "O 1s of atom 147", "neighbours_(and_how_many_O_each_metal_has)": "Zn at 1.84 Å (3 O), Zn at 1.96 Å (5 O), In at 2.13 Å (5 O)", "initial-state_shift_in_r²SCAN_eV": -0.13, "shift_with_the_hole_eV": {"r²SCAN": -0.22, "LAK": -0.22, "HSE06": -0.21}}, {"line": "O 1s of atom 148", "neighbours_(and_how_many_O_each_metal_has)": "Ga at 1.85 Å (4 O), Zn at 1.89 Å (4 O), Zn at 1.92 Å (4 O)", "initial-state_shift_in_r²SCAN_eV": -0.28, "shift_with_the_hole_eV": {"r²SCAN": -0.17, "LAK": -0.17, "HSE06": -0.2}}], "initial-state_shifts_of_all_its_atoms_in_r²SCAN_eV": {"In": {"atoms": 12, "standard_deviation": 0.28, "least": -0.65, "most": 0.53, "mean_by_neighbours,_where_three_or_more_have_them": {"the 8 with 5 O": 0.01, "the 3 with 6 O": -0.2}}, "Ga": {"atoms": 12, "standard_deviation": 0.18, "least": -0.32, "most": 0.27, "mean_by_neighbours,_where_three_or_more_have_them": {"the 12 with 4 O": 0.0}}, "Zn": {"atoms": 48, "standard_deviation": 0.22, "least": -0.49, "most": 0.55, "mean_by_neighbours,_where_three_or_more_have_them": {"the 39 with 4 O": 0.0, "the 8 with 5 O": -0.05}}, "O": {"atoms": 84, "standard_deviation": 0.32, "least": -0.62, "most": 0.85, "mean_by_neighbours,_where_three_or_more_have_them": {"the 4 with Ga2Zn": 0.13, "the 8 with GaZn2": -0.15, "the 12 with GaZn3": 0.18, "the 9 with In2Zn2": 0.09, "the 9 with InGaZn": -0.27, "the 8 with InGaZn2": 0.25, "the 3 with InZn2": -0.14, "the 18 with InZn3": 0.0, "the 9 with Zn4": -0.09}}}, "mean_binding_energy_of_O_1s_less_a_metal_line's,_less_the_same_in_its_crystalline_oxide_eV": {"In 3d, against In₂O₃": {"r²SCAN": 0.17, "LAK": 0.16, "HSE06": 0.11}, "Ga 2p, against β-Ga₂O₃": {"r²SCAN": -0.14, "LAK": -0.11, "HSE06": -0.15}, "Zn 2p, against ZnO": {"r²SCAN": -0.27, "LAK": -0.28, "HSE06": -0.25}}, "mean_seconds_for_one_hole_on_16_vCPUs,_with_the_last_two_starting_from_r²SCAN's_orbitals": {"the start in PBEsol": 236, "r²SCAN": 423, "LAK": 459, "HSE06": 2612}, "run_times": ["r²SCAN ground state, with core levels and field gradients, in VASP (156 atoms): 602 s on 16 vCPUs (AMD EPYC).", "single points with a core hole in r²SCAN, then LAK, then HSE06, in VASP, 14 runs (156 atoms): 2,938 to 5,602 s each on 16 vCPUs (AMD EPYC, Intel Xeon).", "LAK ground state, with core levels and field gradients, in VASP (156 atoms): 857 s on 16 vCPUs (AMD EPYC).", "HSE06 ground state, with core levels and field gradients, in VASP (156 atoms): 3,379 s on 16 vCPUs (AMD EPYC)."]}